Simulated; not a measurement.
{"formula": "CaCO3", "space_group": "P-1", "property": "Seebeck coefficient against doping and temperature", "of": {"carriers": "electrons"}, "method": {"name": "Boltzmann equation at a constant relaxation time, on HSE06's bands with spin–orbit coupling, as our own script fitted them to its levels and r²SCAN's", "program": "The DFT code and BoltzTraP2 26.3.1", "known_error": "In our only tests with gaps over 1 eV in r²SCAN, on three oxides and TiCoSb, whose gaps reach 2.2 eV, it fell short of all 14 measured coefficients, typically by a third."}, "notes": ["BoltzTraP2 interpolated the bands from 260 k-points that symmetry leaves distinct, and misses further points near the edges by about 1 meV.", "Each mass is that of one parabolic band with as many electrons and the same conductivity or Seebeck coefficient.", "The values without an axis are for grains of all orientations side by side. In so low a symmetry the axes are the conductivity's principal ones, which are found anew at each doping and temperature.", "While one sign of carrier conducts, the coefficient depends on how the relaxation time changes with energy, and not on its length. The second set of values has scattering in proportion to the density of states, which in doped crystals missed measurements by more, nearly always falling short, and sometimes had the wrong sign.", "Doping only moves the Fermi level in the static crystal's bands, which is crude at 10²¹ per cm³. Phonon drag and polarons are left out, and whether the crystal can be so doped or so heated isn't calculated.", "The remaining notes are on the crystal's structure and ground state.", "The gap in r²SCAN is typically 20 to 30% too narrow, by our tests."], "caution": "Some of these results are doubtful; see the notes after them.", "structure": {"cell": {"a": 6.211, "b": 6.416, "c": 6.429, "alpha": 94.12, "beta": 105.74, "gamma": 106.44}, "sites": [["Ca", "2i", 0.0409, 0.2642, 0.3273], ["Ca", "2i", 0.4521, 0.8081, 0.222], ["C", "2i", 0.0105, 0.2408, 0.7767], ["C", "2i", 0.4795, 0.2691, 0.2649], ["O", "2i", 0.0431, 0.7717, 0.0467], ["O", "2i", 0.0837, 0.6494, 0.3629], ["O", "2i", 0.1422, 0.1372, 0.7227], ["O", "2i", 0.3802, 0.1372, 0.3802], ["O", "2i", 0.389, 0.7958, 0.8329], ["O", "2i", 0.438, 0.45, 0.2477]], "relaxed_in": "r²SCAN", "starting_structure": "a calculated one from the Materials Project"}, "values": {"net_doping_per_cm3": [1e+18, 1e+19, 1e+20, 1e+21], "seebeck_coefficient_microvolt_per_K": {"300 K": [-654, -456, -261, -90], "600 K": [-735, -537, -339, -150], "900 K": [-781, -582, -384, -190]}, "seebeck_coefficient_with_scattering_by_density_of_states_microvolt_per_K": {"300 K": [-599, -401, -208, -31], "600 K": [-678, -480, -282, -91], "900 K": [-728, -530, -332, -138]}, "seebeck_coefficient_by_axis_microvolt_per_K": {"best conducting": {"300 K": [-651, -453, -257, -85], "600 K": [-728, -530, -332, -145], "900 K": [-775, -576, -379, -186]}, "second": {"300 K": [-652, -454, -259, -85], "600 K": [-731, -533, -335, -144], "900 K": [-778, -580, -382, -187]}, "third": {"300 K": [-663, -465, -271, -104], "600 K": [-753, -554, -357, -168], "900 K": [-793, -595, -397, -199]}}, "conductivity_over_relaxation_time_1e18_per_ohm_m_s": {"300 K": [0.012, 0.12, 1.2, 9.9], "600 K": [0.0084, 0.084, 0.82, 6.8], "900 K": [0.0057, 0.057, 0.56, 4.9]}, "conductivity_over_relaxation_time_by_axis_1e18_per_ohm_m_s": {"best conducting": {"300 K": [0.016, 0.16, 1.6, 13], "600 K": [0.011, 0.11, 1.0, 8.4], "900 K": [0.007, 0.069, 0.68, 5.9]}, "second": {"300 K": [0.013, 0.13, 1.3, 10], "600 K": [0.0087, 0.087, 0.85, 6.9], "900 K": [0.0058, 0.058, 0.57, 4.9]}, "third": {"300 K": [0.0077, 0.077, 0.76, 6.8], "600 K": [0.0059, 0.059, 0.58, 5.1], "900 K": [0.0043, 0.043, 0.43, 3.9]}}, "fermi_level_above_the_conduction_band_bottom_eV": {"300 K": [-0.13, -0.07, -0.01, 0.08], "600 K": [-0.33, -0.21, -0.09, 0.04], "900 K": [-0.56, -0.38, -0.2, -0.01]}, "conductivity_mass_in_electron_masses": {"300 K": [2.3, 2.3, 2.3, 2.8], "600 K": [3.4, 3.4, 3.4, 4.1], "900 K": [4.9, 4.9, 5.0, 5.7]}, "seebeck_mass_in_electron_masses": {"300 K": [3.5, 3.5, 3.4, 3.2], "600 K": [3.2, 3.2, 3.2, 3.1], "900 K": [3.1, 3.1, 3.1, 2.9]}, "highest_power_factor_over_relaxation_time_1e10_W_per_m_K2_s": {"300 K": 10, "600 K": 16, "900 K": 18}, "doping_at_that_power_factor_per_cm3": {"300 K": 4e+20, "600 K": 7e+20, "900 K": 1e+21}, "seebeck_coefficient_at_that_power_factor_microvolt_per_K": {"300 K": -160, "600 K": -183, "900 K": -190}, "gap_of_these_bands_eV": 7.1}, "ground_state": {"method": "r²SCAN", "program": "dft", "energy_above_hull_meV_per_atom": 0, "magnetic_order": "none"}, "notes_on_the_results": {"notes": ["The bands are r²SCAN's, corrected by a fit to HSE06's own levels at 40 k-points. Near the edges the fit misses a point that is left out of it by about 5 meV, on average.", "The bands have a gap of 7.10 eV, against a gap of 5.75 eV in r²SCAN with spin–orbit coupling.", "Within 0.3 eV of their bottom, the conduction bands have minima at a point near k = (0.12, 0.22, 0.32) (2 valleys) and at a point near k = (0.36, 0.08, −0.52) (2 valleys, 0.15 eV higher). Here k is in the reciprocal axes of the conventional cell. Valleys with a barrier of under 15 meV between them count as one.", "The highest power factor is sought among the dopings of 10¹⁷ to 10²¹ per cm³ that give the coefficient the carriers' own sign, and leave the Fermi level within 0.5 eV of the gap. At 900 K it is still rising at one of those limits."]}, "run_times": {"this_property": ["r²SCAN+SOC single point with band energies, 5 runs (20 atoms, 48 k-points): from 16 s (bands at 10 k-points) to 42 s (bands at 91 k-points) on 16 vCPUs (AMD EPYC), summing to 2.8 min.", "Gaussian-process model of a hybrid's correction to the bands, 3 runs: 2 s each on 4 vCPUs (Intel Xeon), summing to 6 s.", "HSE06+SOC single point with band energies, 2 runs (20 atoms, 18 k-points, light settings): 77 s (bands at 12 k-points) and 1.7 min (bands at 18 k-points) on 16 vCPUs (AMD EPYC).", "BoltzTraP2, band interpolation and Boltzmann transport (20 atoms, 12 bands, 260 irreducible k-points): 5 s on 4 vCPUs (Intel Xeon).", "BoltzTraP2, band interpolation and search for valleys (20 atoms, 12 bands, 260 irreducible k-points): 2 s on 4 vCPUs (Intel Xeon).", "Together these used 93 vCPU-minutes."]}}